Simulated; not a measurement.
{"formula": "Mg2NiRuAs2", "space_group": "Ibam", "property": "band gap", "method": {"name": "HSE06, without phonons or spin–orbit coupling", "program": "dft", "known_error": "In our tests HSE06 closed several narrow gaps, of up to 0.3 eV, and an optical one of 0.75 eV. A zero can also be false where the real crystal has a lower symmetry."}, "structure": {"cell": {"a": 5.561, "b": 12.048, "c": 5.811}, "sites": [["Mg", "8j", 0.2485, 0.1569, 0], ["Ni", "4a", 0, 0, 0.25], ["Ru", "4b", 0.5, 0, 0.25], ["As", "8j", 0.2422, 0.881, 0]], "relaxed_in": "r²SCAN", "starting_structure": "a calculated one from the Alexandria database"}, "values": {"band_gap_eV": 0.0}, "ground_state": {"method": "r²SCAN", "program": "dft", "energy_above_hull_meV_per_atom": 65, "band_gap_eV": 0.0, "magnetic_order": "none"}, "run_times": {"this_property": ["HSE06 single point with band energies (12 atoms, 75 k-points, bands at 15 k-points): 37 s on 16 vCPUs (AMD EPYC)."]}}